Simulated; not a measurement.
{"material": "amorphous SiO₂/largely crystalline HfO₂ with an oxide layer of 75% Li and 25% Pr", "family": "dipole layers between amorphous silica and largely crystalline hafnia", "design": {"dopant": "Pr", "codopant": "Li", "share": 75}, "added_cations_1e14_per_cm2": {"Li": 5.44, "Pr": 1.81}, "method": "Learned potentials made this structure. NEP89 quenched the two films, and PET-MAD relaxed them, and then, with every mass set to 25 u, melted the middle of the stack at 5000 K, held it at 3200 K for 4.5 ps, cooled it to 1400 K in 9 ps and then to 100 K, and relaxed it. r²SCAN in our DFT code at 500 eV (PAW, Γ point, dipole correction) then relaxed it for up to 12 steps, towards 0.12 eV/Å. Atoms tagged 0 stayed where the potentials put them, and those tagged 2 moved as one body. The undoped stacks' and crystalline oxides' values were calculated beforehand in our DFT code, with the same PAW files. A threshold shift is the vacuum step of a blank, which is the same stack with a layer of HfO₂, less this stack's. The learned potential is poor for open 4f shells, so it melted La in place of Pr, and only the DFT relaxation tells the two apart. There Pr is trivalent, with its 4f electrons held in the core, so their levels are left out of the gap.", "check_against_measurements": "This method missed its check: for six elements, differences between mean shifts were 0.32 V off, where 0.25 was allowed and predicting no change gives 0.44. That supports a large change's direction, and not its size. The other quantities are unchecked. No measured shift was compared for Li. No measured shift was compared for Pr.", "limits": "There is no silicon channel, gate metal or fixed charge, and the layer was put at the interface by hand. The potentials have no explicit long-range electrostatics. PET-MAD's energies favour large dipoles more than r²SCAN's do, so it probably exaggerates differences between layers. The slab's free faces can set its gap. The melt's height is fixed by an assumed volume for each oxide, which the added thickness mostly repeats.", "note": "This is one small glass. Its step scatters from glass to glass by 0.6 to 1.2 V, depending on the layer, so only the mean of many is a prediction. A state's shares are as our DFT code divides it among the atoms, and another division would give other shares.", "caution": "Some of these results are doubtful; see the notes after them.", "zero_of_the_shifts": "The blank only adds HfO₂ to HfO₂, which should shift nothing, yet its vacuum step lies 0.26 ± 0.05 V from that of the stack with no layer, for an unknown cause. So the zero of these shifts is unsure by about that much, and those from the blank were mostly more negative than the measured ones.", "threshold_shift_of_all_cells_V": {"mean": -0.906, "standard_error": 0.068, "cells": 128, "mean_from_the_stack_with_no_layer": -0.641}, "r2SCAN": {"vacuum_step_hafnia_less_silica_eV": 0.496, "slab_gap_eV": 3.659, "highest_filled_state_shares": {"O": 0.96, "Si": 0.0, "Hf": 0.04, "Li": 0.0, "Pr": 0.0}, "lowest_empty_state_shares": {"O": 0.71, "Si": 0.23, "Hf": 0.01, "Li": 0.01, "Pr": 0.04}, "threshold_shift_V": -1.772, "largest_force_left_eV_per_angstrom": 0.09, "dopants": {"Li": {"effective_coordination_number": 3.18, "oxygen_bond_angstrom": 1.955, "share_of_its_oxygens_on_Si": 0.56, "share_of_its_oxygens_on_Hf": 0.72}, "Pr": {"effective_coordination_number": 5.25, "oxygen_bond_angstrom": 2.372, "share_of_its_oxygens_on_Si": 0.33, "share_of_its_oxygens_on_Hf": 0.75}}, "Si_O_Si_bridges": 42, "oxygens_on_one_Si": 12, "O_O_bonds": 0}, "structure_from_the_learned_potentials": {"cell_angstrom": [10.5, 10.5, 28.0], "elements": "O O O O O O Si O Si Si Si O O O O O Si Si Si O O O O O O Si Si Si O O O Si O O O O Si O O O O Si O O O O Si Si O O Si Si O O Si O O O O O Si Si Si Si O O O Si O O O Si O O Hf O O Hf Hf Hf O O O Hf O O O O Hf O O O Hf O O Hf O O O O Hf O Hf O O Hf O O O O O O Hf Hf Hf O Hf Hf O O O Hf Hf O Hf O O O Hf O Hf O O O O O O O O Hf Hf O O Hf Li Pr O Li Li O O Li Li Pr Li O O O", "tags": "01000110010010111010110110011101111010000110111101110000110000011010101022221112112112212212212122211122122221112211111112221112121121212122221111111111111111", "positions_angstrom": [[2.609, 7.785, 8.244], [8.525, 4.885, 12.053], [5.663, 5.964, 8.461], [4.306, 8.141, 6.295], [8.296, 1.01, 6.132], [7.732, 7.33, 12.383], [9.247, 2.142, 11.254], [8.242, 5.737, 7.456], [5.286, 4.387, 8.394], [7.516, 3.756, 12.708], [10.488, 8.053, 6.409], [6.395, 3.799, 7.385], [1.515, 5.8, 12.528], [2.153, 3.563, 5.675], [5.334, 3.76, 9.877], [1.171, 9.753, 9.52], [3.123, 5.634, 12.989], [8.825, 5.439, 5.969], [1.306, 8.201, 9.072], [3.838, 4.085, 7.732], [4.117, 1.196, 9.731], [4.634, 2.34, 12.017], [0.274, 1.742, 5.965], [10.126, 2.366, 12.595], [2.195, 4.655, 16.967], [6.728, 1.001, 6.462], [0.624, 3.317, 6.21], [4.541, 1.458, 16.907], [7.645, 6.662, 9.855], [9.676, 0.668, 10.702], [6.477, 1.127, 8.09], [5.437, 0.448, 9.112], [3.51, 9.966, 19.121], [6.013, 0.133, 10.645], [3.666, 4.841, 11.644], [6.797, 8.0, 7.48], [0.563, 3.414, 9.351], [1.538, 8.068, 5.892], [9.853, 0.628, 8.16], [2.889, 5.972, 6.22], [6.051, 10.086, 6.038], [0.976, 6.038, 11.004], [1.229, 1.921, 9.556], [4.785, 4.361, 5.316], [10.482, 7.601, 18.512], [1.206, 4.693, 10.115], [4.9, 3.848, 11.43], [0.269, 0.588, 9.487], [9.567, 6.902, 5.671], [9.597, 3.202, 10.047], [4.61, 0.89, 11.282], [8.402, 6.347, 11.299], [9.976, 4.324, 5.64], [4.895, 9.647, 8.36], [7.15, 6.618, 8.273], [6.222, 2.207, 5.478], [9.756, 6.566, 14.507], [1.672, 7.352, 10.4], [7.487, 4.775, 5.206], [0.604, 3.731, 7.764], [3.409, 4.463, 6.198], [5.507, 8.925, 7.042], [6.265, 3.812, 5.765], [0.257, 2.077, 14.06], [3.178, 4.671, 14.277], [0.049, 7.833, 8.061], [5.28, 4.898, 17.195], [2.859, 7.511, 6.66], [9.959, 6.564, 10.998], [9.984, 9.557, 6.06], [0.312, 3.593, 14.781], [9.77, 0.587, 6.553], [8.812, 3.62, 20.78], [1.819, 8.871, 20.786], [7.062, 10.284, 21.265], [3.562, 1.225, 22.794], [7.038, 7.569, 18.843], [2.32, 3.245, 15.413], [1.728, 3.408, 18.647], [5.314, 2.372, 22.368], [3.84, 2.211, 18.191], [3.562, 4.662, 19.158], [3.568, 8.916, 22.745], [10.494, 0.831, 17.396], [3.957, 6.982, 13.242], [1.815, 6.149, 20.977], [7.065, 6.475, 22.789], [2.142, 7.357, 16.984], [7.064, 5.034, 21.263], [1.815, 3.621, 20.782], [0.039, 2.221, 18.966], [5.317, 3.618, 20.781], [3.563, 10.284, 21.268], [7.061, 4.843, 19.117], [8.814, 8.869, 20.783], [6.982, 6.162, 17.389], [0.066, 6.475, 22.791], [5.313, 0.897, 20.979], [7.064, 1.226, 22.789], [8.755, 10.134, 17.217], [7.957, 7.385, 14.616], [7.723, 2.432, 11.719], [8.813, 2.372, 22.364], [3.565, 3.667, 22.739], [8.605, 4.83, 17.096], [1.816, 7.62, 22.369], [1.814, 0.899, 20.978], [0.064, 1.227, 22.792], [3.566, 6.473, 22.79], [3.76, 1.714, 15.533], [3.585, 7.474, 19.11], [8.796, 2.177, 17.1], [0.064, 10.286, 21.267], [3.564, 5.034, 21.263], [8.795, 8.656, 18.616], [1.864, 1.809, 13.912], [5.432, 3.525, 18.688], [3.611, 6.169, 17.647], [5.287, 0.014, 17.173], [8.395, 7.573, 16.652], [1.451, 9.985, 16.959], [5.315, 7.621, 22.365], [1.814, 2.372, 22.367], [0.063, 8.917, 22.742], [5.168, 8.837, 18.668], [5.147, 7.475, 17.053], [7.119, 2.3, 19.061], [8.814, 0.896, 20.977], [1.794, 8.771, 18.542], [5.312, 8.869, 20.78], [7.233, 0.926, 17.621], [6.987, 10.068, 19.129], [5.315, 6.146, 20.975], [0.169, 4.73, 18.992], [7.062, 8.918, 22.739], [1.444, 2.255, 16.951], [7.064, 3.668, 22.741], [5.924, 2.38, 16.795], [0.061, 3.668, 22.738], [0.064, 5.036, 21.264], [8.815, 7.621, 22.368], [8.815, 6.148, 20.977], [0.049, 10.056, 19.128], [8.883, 3.523, 18.671], [3.622, 1.198, 13.673], [5.515, 8.389, 12.258], [6.722, 6.051, 15.247], [8.854, 3.435, 15.649], [6.256, 4.125, 15.339], [7.682, 3.475, 14.238], [10.258, 0.936, 15.065], [10.306, 5.103, 13.527], [5.168, 7.373, 15.115], [0.097, 6.192, 16.649], [1.492, 0.006, 15.173], [4.051, 10.365, 12.348], [6.071, 4.436, 12.356], [6.369, 8.647, 14.197]]}, "structure_after_r2SCAN": {"cell_angstrom": [10.5, 10.5, 28.0], "elements": "O O O O O O Si O Si Si Si O O O O O Si Si Si O O O O O O Si Si Si O O O Si O O O O Si O O O O Si O O O O Si Si O O Si Si O O Si O O O O O Si Si Si Si O O O Si O O O Si O O Hf O O Hf Hf Hf O O O Hf O O O O Hf O O O Hf O O Hf O O O O Hf O Hf O O Hf O O O O O O Hf Hf Hf O Hf Hf O O O Hf Hf O Hf O O O Hf O Hf O O O O O O O O Hf Hf O O Hf Li Pr O Li Li O O Li Li Pr Li O O O", "tags": "01000110010010111010110110011101111010000110111101110000110000011010101022221112112112212212212122211122122221112211111112221112121121212122221111111111111111", "positions_angstrom": [[2.609, 7.785, 8.244], [8.325, 4.965, 11.934], [5.663, 5.964, 8.461], [4.306, 8.141, 6.295], [8.296, 1.01, 6.132], [7.517, 7.458, 12.306], [9.065, 2.197, 11.153], [8.242, 5.737, 7.456], [5.286, 4.387, 8.394], [7.367, 3.822, 12.634], [10.488, 8.053, 6.409], [6.395, 3.799, 7.385], [1.433, 5.875, 12.528], [2.153, 3.563, 5.675], [5.308, 3.777, 9.872], [1.119, 9.769, 9.541], [3.058, 5.747, 12.911], [8.825, 5.439, 5.969], [1.294, 8.22, 9.072], [3.838, 4.085, 7.732], [4.01, 1.261, 9.554], [4.33, 2.437, 11.895], [0.274, 1.742, 5.965], [9.955, 2.548, 12.444], [1.937, 4.904, 16.779], [6.728, 1.001, 6.462], [0.624, 3.317, 6.21], [4.309, 1.681, 16.746], [7.656, 6.747, 9.806], [9.536, 0.694, 10.682], [6.477, 1.127, 8.09], [5.376, 0.491, 9.078], [3.263, 10.226, 18.957], [5.843, 0.255, 10.649], [3.566, 5.012, 11.505], [6.797, 8.0, 7.48], [0.436, 3.434, 9.351], [1.538, 8.068, 5.892], [9.853, 0.628, 8.16], [2.889, 5.972, 6.22], [6.051, 10.086, 6.038], [0.844, 6.1, 11.032], [1.122, 1.96, 9.636], [4.785, 4.361, 5.316], [10.239, 7.87, 18.417], [0.975, 4.74, 10.143], [4.742, 3.935, 11.381], [0.197, 0.604, 9.531], [9.567, 6.902, 5.671], [9.41, 3.185, 9.878], [4.365, 0.999, 11.155], [8.285, 6.469, 11.304], [9.976, 4.324, 5.64], [4.895, 9.647, 8.36], [7.15, 6.618, 8.273], [6.222, 2.207, 5.478], [9.561, 6.754, 14.404], [1.609, 7.35, 10.381], [7.487, 4.775, 5.206], [0.604, 3.731, 7.764], [3.409, 4.463, 6.198], [5.507, 8.925, 7.042], [6.265, 3.812, 5.765], [0.045, 2.272, 13.93], [3.174, 4.757, 14.164], [0.049, 7.833, 8.061], [5.038, 5.138, 17.037], [2.859, 7.511, 6.66], [9.865, 6.714, 11.134], [9.984, 9.557, 6.06], [0.12, 3.784, 14.638], [9.77, 0.587, 6.553], [8.554, 3.893, 20.62], [1.561, 9.144, 20.627], [6.804, 10.558, 21.106], [3.304, 1.498, 22.634], [6.783, 7.821, 18.708], [2.111, 3.436, 15.292], [1.473, 3.671, 18.499], [5.056, 2.645, 22.208], [3.604, 2.458, 18.012], [3.302, 4.915, 18.989], [3.31, 9.189, 22.585], [10.253, 1.071, 17.272], [3.843, 7.125, 13.14], [1.557, 6.422, 20.818], [6.807, 6.748, 22.63], [1.895, 7.614, 16.846], [6.806, 5.307, 21.104], [1.557, 3.894, 20.623], [-0.202, 2.485, 18.834], [5.059, 3.891, 20.621], [3.305, 10.557, 21.109], [6.798, 5.097, 18.961], [8.556, 9.142, 20.624], [6.736, 6.397, 17.27], [-0.193, 6.748, 22.632], [5.054, 1.17, 20.82], [6.806, 1.499, 22.63], [8.515, 10.372, 17.057], [7.789, 7.598, 14.547], [7.547, 2.495, 11.629], [8.555, 2.645, 22.205], [3.307, 3.94, 22.579], [8.359, 5.057, 16.958], [1.558, 7.893, 22.21], [1.556, 1.172, 20.819], [-0.195, 1.5, 22.632], [3.308, 6.746, 22.63], [3.513, 1.879, 15.374], [3.345, 7.724, 18.955], [8.572, 2.412, 16.959], [-0.194, 10.559, 21.108], [3.306, 5.307, 21.104], [8.536, 8.914, 18.476], [1.639, 1.989, 13.772], [5.174, 3.773, 18.534], [3.364, 6.425, 17.49], [5.048, 0.242, 17.02], [8.193, 7.794, 16.558], [1.201, 10.227, 16.81], [5.057, 7.894, 22.206], [1.556, 2.645, 22.208], [-0.195, 9.19, 22.583], [4.924, 9.089, 18.517], [4.915, 7.712, 16.908], [6.858, 2.551, 18.888], [8.556, 1.169, 20.817], [1.552, 9.026, 18.397], [5.054, 9.142, 20.621], [6.994, 1.172, 17.452], [6.747, 10.328, 18.965], [5.057, 6.419, 20.815], [-0.078, 4.997, 18.801], [6.804, 9.191, 22.58], [1.218, 2.484, 16.82], [6.806, 3.942, 22.582], [5.681, 2.611, 16.606], [-0.197, 3.941, 22.579], [-0.194, 5.309, 21.105], [8.557, 7.894, 22.209], [8.557, 6.421, 20.818], [-0.2, 10.328, 18.976], [8.63, 3.757, 18.525], [3.351, 1.338, 13.543], [5.347, 8.608, 12.23], [6.532, 6.263, 15.115], [8.692, 3.68, 15.559], [6.064, 4.31, 15.216], [7.554, 3.568, 14.16], [10.011, 1.134, 14.913], [10.154, 5.3, 13.502], [5.004, 7.58, 15.011], [-0.144, 6.431, 16.614], [1.226, 0.195, 15.034], [3.75, 10.462, 12.171], [5.886, 4.446, 12.365], [6.213, 8.898, 14.158]]}, "notes_on_the_results": {"known_limit": "Where our DFT code holds a lanthanide's 4f shell in the core, it uses pslibrary's PAW files with an added f projector. That projector was set by agreement with VASP, so a repeat in VASP isn't wholly independent. "}, "run_times": ["melt and quench of 2 cells with the learned potential PET-MAD, 64 runs (158 atoms): 2,025 to 6,160 s each on 4 vCPUs (AMD EPYC, Intel Xeon).", "r²SCAN relaxation in our DFT code, 128 runs (158 atoms): 114 to 981 s each on 16 vCPUs (AMD EPYC, Intel Xeon).", "HSE06 single point in our DFT code, 4 runs (158 atoms): 711 to 928 s each on 16 vCPUs (Intel Xeon)."]}